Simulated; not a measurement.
{"formula": "BaAg2S2", "space_group": "P-3m1", "property": "dielectric response", "method": {"name": "r²SCAN perturbation theory, at 0 K", "program": "dft"}, "notes": ["In our tests on crystals that have gaps under 1.5 eV and no Pb or Bi, the electronic permittivity was up to 40% off.", "The indices and the reflectance, at normal incidence, hold well below the gap and above the vibrations, and the polarisability is by Clausius and Mossotti's relation. A single permittivity is a mean over directions, and the single index and the reflectance follow from the mean electronic permittivity. The principal indices are listed lowest first, and the birefringence is their spread.", "Tensors have x along a and y in the plane of a and b, and a Born tensor is that of the atom at its site's listed position, with a row for each direction of the field.", "The listed frequencies are harmonic, at Γ and transverse, with each degenerate set given once. Stability away from Γ wasn't calculated.", "The remaining notes are on the crystal's structure and ground state.", "A real form can lie above another if it is made at high pressure or temperature. DFT can also misrank two forms, as r²SCAN puts rutile above anatase, and hcp Co above bcc.", "r²SCAN puts Cu's and Ag's filled d levels too high, so such a compound's gap is typically 0.6 to 1.1 eV too narrow, and can close."], "caution": "Some of these results are doubtful; see the notes after them.", "values": {"static_permittivity": 15.0, "electronic_permittivity": 6.42, "ionic_permittivity": 8.63, "refractive_index": 2.53, "principal_refractive_indices": [2.518, 2.541, 2.541], "birefringence": 0.023, "reflectance_below_the_gap": 0.188, "electronic_polarisability_Å3_per_formula_unit": 18.5, "static_permittivity_tensor": [[15.9, 0, 0], [0, 15.9, 0], [0, 0, 13.4]], "electronic_permittivity_tensor": [[6.46, 0, 0], [0, 6.46, 0], [0, 0, 6.34]], "born_charges_e": [{"site": "Ag", "mean": 1.13, "tensor": [[1.25, 0, 0], [0, 1.25, 0], [0, 0, 0.9]]}, {"site": "Ba", "mean": 2.78, "tensor": [[2.57, 0, 0], [0, 2.57, 0], [0, 0, 3.2]]}, {"site": "S", "mean": -2.52, "tensor": [[-2.53, 0, 0], [0, -2.53, 0], [0, 0, -2.5]]}], "infrared_active_frequencies_cm-1": [60, 112, 157, 167], "permittivity_that_each_adds": [1.21, 0.01, 5.08, 2.33], "other_optical_frequencies_cm-1": [52, 68, 182, 256], "highest_polar_longitudinal_frequency_cm-1": 243}, "structure": {"cell": {"a": 4.385, "c": 7.241}, "sites": [["Ag", "2d", "1/3", "2/3", 0.3764], ["Ba", "1a", 0, 0, 0], ["S", "2d", "1/3", "2/3", 0.7441]], "relaxed_in": "r²SCAN", "starting_structure": "a measured one from the Crystallography Open Database"}, "ground_state": {"method": "r²SCAN", "program": "dft", "energy_above_hull_meV_per_atom": 26, "magnetic_order": "none"}, "notes_on_the_results": {"notes": ["The k-mesh may be coarse for the vibrations. It wasn't refined further, since a small error in their forces would change the static permittivity by under 4%.", "The least direct gap is only 1.38 eV in r²SCAN, whose gaps are usually too narrow, so the electronic permittivity and the figures that follow from it may be too large. In our tests r²SCAN's ε∞ was 7% above measurement in GaAs, but 29% in Cu₂O, whose band edge has d states.", "Of the 8.63 that the ions add to the mean permittivity, 5.08 comes from the vibration at 157 cm⁻¹ (kinetic energy 78% S and 20% Ba), 2.33 from that at 167 cm⁻¹ (80% S and 18% Ba) and 1.21 from that at 60 cm⁻¹ (47% Ag and 47% Ba). The polar vibrations' mean frequency, weighted by what each adds and taken over inverse squares, is 118 cm⁻¹.", "The lowest optical vibration's kinetic energy is 94% Ag, and the highest one's 98% S.", "The structure's symmetry forbids piezoelectricity.", "The remaining notes are on the crystal's structure and ground state.", "The crystal lies 26 meV per atom above another structure of this formula, one from our own calculations in space group R-3."], "on_the_method": {"known_error": "In our tests against measurements, in r²SCAN, electronic permittivities over 5, in transition metals' compounds, were typically 16% too high (12 crystals), and static ones under 20 in those compounds were 13% off (10, mostly measured at room temperature)."}}, "run_times": {"this_property": ["r²SCAN DFPT Γ-point phonons, permittivity and Born charges with their ground state (5 atoms, 240 k-points, further k-points of its own for the field's response): 23 s on 16 vCPUs (AMD EPYC)."]}}